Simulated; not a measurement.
{"formula": "Cu3MoO5(SO4)", "space_group": "Pnma", "property": "altermagnetism and spin splitting", "method": {"name": "r²SCAN+U (U = 3 eV on Cu and 2.7 eV on Mo)", "program": "dft", "known_error": "Its classing of a given order agreed with a second analysis for all 137 antiferromagnets in our tests, and r²SCAN overstated the largest splitting by 40% in the one metal that we set against photoemission (Yang et al., arXiv:2405.12575)."}, "notes": ["These values belong to the calculated collinear order, which may well not be the real one, and another order would have others.", "The remaining notes are on the crystal's structure and ground state.", "In our tests on ten oxides and oxychlorides of divalent Cu, the gap in r²SCAN with a U missed measured ones by 0.4 eV on average, and was from 1.0 too narrow to 0.4 too wide.", "r²SCAN+U can choose the wrong magnetic order, or give one to a crystal that really has none."], "caution": "Some of these results are doubtful; see the notes after them.", "values": {"is_altermagnet": true, "largest_spin_moment_within_a_sphere_μB": 0.74, "wave_type": "d", "mean_splitting_in_the_top_1_eV_of_filled_states_eV": 0.007, "mean_splitting_in_the_bottom_1_eV_of_empty_states_eV": 0.006, "largest_splitting_in_those_filled_states_eV": 0.069, "is_clearly_below_other_sorts_of_order": false, "best_other_order_less_best_altermagnet_meV_per_magnetic_atom": 0.1}, "structure": {"cell": {"a": 7.439, "b": 6.843, "c": 13.439}, "sites": [["Cu", "4a", 0, 0, 0], ["Cu", "4c", 0.1542, 0.25, 0.1657], ["Cu", "4c", 0.3298, 0.25, 0.9514], ["Mo", "4c", 0.2444, 0.25, 0.6953], ["S", "4c", 0.1714, 0.25, 0.4075], ["O", "4c", 0.0388, 0.25, 0.6308], ["O", "4c", 0.1052, 0.25, 0.0254], ["O", "4c", 0.1947, 0.25, 0.8217], ["O", "4c", 0.2354, 0.25, 0.3037], ["O", "4c", 0.4729, 0.25, 0.0866], ["O", "8d", 0.1331, 0.5337, 0.1639], ["O", "8d", 0.2426, 0.0746, 0.4591]], "relaxed_in": "r²SCAN+U (U = 3 eV on Cu and 2.7 eV on Mo)", "starting_structure": "a calculated one from the Materials Project"}, "ground_state": {"method": "r²SCAN+U", "program": "dft", "energy_above_hull_meV_per_atom": 0, "magnetic_order": "antiferromagnetic", "kind_of_order_is_decided_in_this_method": false}, "notes_on_the_results": {"notes": ["In the calculated order, spins are opposed in half of the Cu1–Cu2 pairs at 3.03 Å and in half of the Cu1–Cu3 pairs at 3.06 Å. An element's sites are numbered as they come in the structure. The real crystal's pattern can be another.", "It is an altermagnet, of d-wave type. No translation or inversion takes one spin's atoms to the other's, but a twofold screw rotation does. So the two spins' bands are split, with a sign that changes across two surfaces through Γ. Of the orders that were searched, the best that isn't an altermagnet lies within 0.5 meV per Cu of it, which is too close to rank. That compares the best order of each sort on the structure and k-points of the search's rougher runs, and so leaves out what each gains by relaxing. An order that alternates from cell to cell is no altermagnet. For each of the 7 distinct ways to double the cell, the one that is most like this order was also run, with no atom moved from this order's own relaxed structure. The lowest of those, which alternates across the (100) planes, lies within 0.5 meV per Cu of it, which is too close to rank. The energy that is given for the best other order counts the lowest of the doubled cells too.", "The splittings leave out spin–orbit coupling, and are between each band and the same band of the other spin at its k-point. A mean splitting is over a mesh of 251 k-points that is skewed to keep off the planes where symmetry allows no splitting. The largest splitting found in the top 1 eV of the filled states is 0.069 eV, between −0.42 and −0.35 eV from the valence top, at a point near k = (0.01, 0.21, 0.23). Bands are paired in order of energy, which understates a splitting where they cross. Here k is in the reciprocal axes of the conventional cell.", "The remaining notes are on the crystal's structure and ground state.", "The magnetic order is undecided, since the lowest states are too close to rank with confidence."]}, "run_times": {"this_property": ["r²SCAN+U single point with band energies (56 atoms, 72 k-points, bands at 125 k-points, spin-polarised): 9.3 min on 16 vCPUs (Intel Xeon).", "r²SCAN+U single point, 8 runs (spin-polarised): from 79 s (56 atoms, 32 k-points) to 9.5 min (112 atoms, 16 k-points) on 16 vCPUs (Intel Xeon), summing to 44 min.", "Together these used 14 vCPU-hours."]}}